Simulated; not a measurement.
{"formula": "LiPb2YTe4", "space_group": "P2/m", "property": "band gap", "method": {"name": "HSE06, without phonons or spin–orbit coupling, but for the values that name the coupling", "program": "dft", "known_error": "In our tests on 56 compounds of Tl, Pb or Bi, HSE06 without spin–orbit coupling missed the measured gap by 0.5 eV on average, and was usually too wide."}, "notes": ["The change that spin–orbit coupling makes to the gap is from HSE06 made self-consistent with it.", "The gap with the coupling is the one to compare with measurement.", "In our tests on 16 gaps under 4 eV, HSE06 with the coupling was 0.2 eV narrower than measured on average, and it can be 1 eV narrower in an ionic crystal.", "Coordinates of k are in the reciprocal axes of the conventional cell.", "The remaining notes are on the crystal's structure and ground state.", "The ground state's two gaps alone don't show whether spin–orbit coupling has inverted the bands."], "values": {"band_gap_eV": 1.31, "gap_type": "indirect", "valence_top_at": "zone-boundary point k = (0, 0, 0.5)", "conduction_bottom_at": "Γ", "least_direct_gap_eV": 1.39, "least_direct_gap_at": "zone-boundary point k = (0, 0, 0.5)", "band_gap_with_spin_orbit_eV": 0.7, "gap_type_with_spin_orbit": "direct, or nearly so", "least_direct_gap_with_spin_orbit_eV": 0.7}, "structure": {"cell": {"a": 7.653, "b": 4.457, "c": 7.788, "beta": 108.83}, "sites": [["Li", "1a", 0, 0, 0], ["Pb", "1f", 0, 0.5, 0.5], ["Pb", "1g", 0.5, 0, 0.5], ["Y", "1e", 0.5, 0.5, 0], ["Te", "2m", 0.253, 0, 0.7679], ["Te", "2n", 0.2439, 0.5, 0.2309]], "relaxed_in": "r²SCAN+rVV10", "starting_structure": "a calculated one from the Alexandria database"}, "ground_state": {"method": "r²SCAN+rVV10", "program": "dft", "energy_above_hull_meV_per_atom": 46, "band_gap_eV": 1.03, "band_gap_with_spin_orbit_eV": 0.53, "magnetic_order": "none"}, "run_times": {"this_property": ["HSE06 single point with band energies, 3 runs (8 atoms): from 13 s (45 k-points, bands at 8 k-points) to 28 s (54 k-points, bands at 8 k-points) on 16 vCPUs (Intel Xeon), summing to 60 s.", "HSE06+SOC single point with band energies (8 atoms, 45 k-points, bands at 1 k-point): 2.8 min on 16 vCPUs (Intel Xeon).", "Together these used 61 vCPU-minutes."]}}